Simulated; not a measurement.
{"formula": "Ga2Se3", "space_group": "I4_1md", "property": "band gap under pressure", "method": {"name": "r²SCAN+rVV10, from cells of slightly less and more volume with the shape and atoms relaxed, at 0 K", "program": "dft", "known_error": "In our tests of r²SCAN on nine mostly stiff crystals without moments, the gap's dE/d ln V was on average 1.0 eV from the measured one and its dE/dP 7 meV per GPa, though a soft crystal's error per GPa can be many times that."}, "notes": ["The remaining notes are on the crystal's structure and ground state.", "The gap in r²SCAN+rVV10 is typically 20 to 30% too narrow, by our tests."], "caution": "Some of these results are doubtful; see the notes after them.", "structure": {"cell": {"a": 7.072, "c": 10.95}, "sites": [["Ga", "8b", 0, 0.2328, 0], ["Se", "4a", 0, 0, 0.6212], ["Se", "8b", 0, 0.2454, 0.22]], "relaxed_in": "r²SCAN+rVV10", "starting_structure": "a calculated one from the Open Quantum Materials Database"}, "values": {"gap_slope_with_pressure_meV_per_GPa": null, "gap_slope_with_log_volume_eV": null, "least_direct_gap_slope_with_log_volume_eV": null, "hydrostatic_bulk_modulus_GPa": 28.4}, "measured": ["Measured on Ga2Se3 (Cc): bulk modulus 51 GPa (powder, high-pressure X-ray diffraction)."], "ground_state": {"method": "r²SCAN+rVV10", "program": "dft", "energy_above_hull_meV_per_atom": 27, "band_gap_eV": 2.28, "magnetic_order": "none"}, "notes_on_the_results": {"notes": ["With 2% less and more volume (steps of 0.02 in ln V), and the shape and atoms relaxed, the pressure changes by +0.59 and −0.54 GPa, which is a bulk modulus of 28.4 GPa. Each 1% of volume changes a by 0.26% and c by 0.47%.", "The r²SCAN+rVV10 gap changes by −36 meV when squeezed and by −22 meV when stretched. Those make no single slope. The squeezed side alone gives a dE/d ln V of 1.79 eV and the stretched side −1.09, and neither counts as a result.", "The least direct gap changes by +24 meV when squeezed and by −37 meV when stretched. Those make no single slope. The squeezed side alone gives a dE/d ln V of −1.19 eV and the stretched side −1.84, and neither counts as a result.", "The remaining notes are on the crystal's structure and ground state.", "The crystal lies 27 meV per atom above another structure of this formula, a measured one (COD 2020137) in space group Cc."]}, "run_times": {"this_property": ["r²SCAN+rVV10 relaxation in a fixed cell, 5 runs (10 atoms, 144 k-points): from 9 s (1 step) to 22 s (5 steps) on 16 vCPUs (AMD EPYC), summing to 73 s.", "r²SCAN+rVV10 single point with band energies, 3 runs (10 atoms, bands at 32 k-points): from 19 s to 22 s (both of those: 75 k-points) on 4 vCPUs (AMD EPYC), summing to 60 s.", "Together these used 23 vCPU-minutes."]}}